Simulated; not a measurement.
{"formula": "Ca5AgIn4", "space_group": "P4/mmm", "property": "Bader charges", "method": {"name": "r²SCAN, with Bader's analysis of the density", "program": "our DFT code", "known_error": "In our tests on over 100 crystals, our DFT code's and VASP's mean charges of an element differed by 0.01 e in the median, and by about 0.3 e at most, in perchlorates, where our DFT code's match a calculation with all the electrons."}, "notes": ["A Bader charge is not an oxidation state: in a salt it's usually smaller, and in an alloy it also counts how the atoms share the space.", "Our own script averages the atoms' charges, and gives any maximum of the density on a bond between two like atoms of a non-metal or metalloid to those atoms.", "Electrons between the atoms, as in an electride, count as an atom's unless the density has a maximum there."], "values": {"mean_charges_e": {"Ca": 1.31, "Ag": -1.37, "In": -1.3}, "mean_basin_volumes_Å3": {"Ca": 15.5, "Ag": 36.7, "In": 40.6}}, "structure": {"cell": {"a": 3.806, "c": 19.089}, "sites": [["Ca", "1a", 0, 0, 0], ["Ca", "2g", 0, 0, 0.203], ["Ca", "2g", 0, 0, 0.406], ["Ag", "1d", 0.5, 0.5, 0.5], ["In", "2h", 0.5, 0.5, 0.1025], ["In", "2h", 0.5, 0.5, 0.3035]], "relaxed_in": "r²SCAN", "starting_structure": "a calculated one from the Alexandria database"}, "ground_state": {"method": "r²SCAN", "program": "our DFT code", "energy_above_hull_meV_per_atom": 15, "magnetic_order": "none"}, "run_times": {"this_property": ["Our DFT code, r²SCAN single point with Bader charges (10 atoms, 324 k-points): 23 s on 4 vCPUs (AMD EPYC)."]}}